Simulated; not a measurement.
{"formula": "LuMn2O5", "space_group": "Pbam", "property": "effective masses", "method": {"name": "r²SCAN+U without spin–orbit coupling or phonons, as the bare bands' conductivity masses, averaged over each edge's carriers at 300 K", "program": "The DFT code and BoltzTraP2 26.3.1"}, "notes": ["A carrier's mass is the harmonic mean over directions.", "The distance to the next band is the least at one k-point, among the states within 0.1 eV of the edge.", "r²SCAN puts lutetium's filled 4f level too high, so it may form the valence top here or mix into it, where a real crystal's doesn't.", "The moments are held in their order, which a real crystal may have lost at 300 K. Another order, even of nearly the same energy, can halve or double a heavy mass.", "Values are capped at 50 mₑ. A heavier mass is only rough, and the interpolation's noise can make it far too light.", "These masses can depend strongly on the U, and with the same U two codes differed by a quarter in one of our tests. Real carriers in such a crystal may hop as small polarons, which are left out.", "The remaining notes are on the crystal's structure and ground state.", "In our tests on oxides, the gap in r²SCAN with a U missed measured ones by 0.5 eV on average, and was about as often too wide as too narrow.", "r²SCAN+U can choose the wrong magnetic order, or give one to a crystal that really has none."], "caution": "Some of these results are doubtful; see the notes after them.", "structure": {"cell": {"a": 7.155, "b": 8.408, "c": 5.67}, "sites": [["Lu", "4g", 0.1357, 0.3299, 0], ["Mn", "4e", 0, 0, 0.2535], ["Mn", "4h", 0.0863, 0.652, 0.5], ["O", "4f", 0, 0.5, 0.2682], ["O", "4g", 0.1643, 0.0588, 0], ["O", "4h", 0.1501, 0.071, 0.5], ["O", "8i", 0.1102, 0.7942, 0.2397]], "relaxed_in": "r²SCAN+U (U = 1.7 eV on Mn)", "starting_structure": "a measured one from the Crystallography Open Database"}, "values": {"electron_mass_mₑ": 4.0, "electron_masses_by_direction_mₑ": {"along c": 1.5, "along b": 16, "along a": 27}, "electron_density_of_states_mass_mₑ": 4.4, "effective_density_of_conduction_states_at_300_K_per_cm3": 2.3e+20, "distance_to_the_next_conduction_band_of_its_spin_eV": 0.0, "hole_mass_mₑ": 7.1, "hole_masses_by_direction_mₑ": {"along c": 4.3, "along a": 5.4, "along b": "over 50"}, "hole_density_of_states_mass_mₑ": 7.1, "effective_density_of_valence_states_at_300_K_per_cm3": 4.7e+20, "distance_to_the_next_valence_band_of_its_spin_eV": 0.0}, "ground_state": {"method": "r²SCAN+U", "program": "dft", "energy_above_hull_meV_per_atom": 0, "magnetic_order": "antiferromagnetic"}, "notes_on_the_results": {"notes": ["Holes: 4.27 mₑ along c, 5.37 along a and 720 along b, with a harmonic mean of 7.11. Their density-of-states mass, with all bands and valleys, is 7.08 mₑ. At the edge's own wavevector, the next band of its spin lies 0.15 eV lower. Among the states within 0.1 eV of the edge, that vertical distance falls to zero.", "The gap of these bands, 1.70 eV, is well under HSE06's, 3.04, but HSE06 can overstate the gaps of such compounds, so either may be the nearer.", "The magnetic cell is twice as large as the crystal's primitive cell. That folds the bands, so the next band can be the same one, brought from another wavevector."], "on_the_method": {"known_error": "We have no test on magnets or on bands as narrow as its electrons' and holes', whose masses depend strongly on the functional and the U, and whose real carriers often hop as small polarons."}}, "run_times": {"this_property": ["r²SCAN+U single point with band energies, 12 runs (64 atoms, 64 k-points, spin-polarised): from 93 s (bands at 1 k-point) to 8.7 min (bands at 129 k-points) on 16 vCPUs (AMD EPYC), summing to 68 min.", "BoltzTraP2, band interpolation and Boltzmann transport (64 atoms, 20 bands, 341 irreducible k-points): 8 s on 4 vCPUs (AMD EPYC).", "Together these used 18 vCPU-hours."]}}